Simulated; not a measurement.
{"formula": "MgFeGe2O6", "space_group": "P2_1/c", "property": "effective masses", "method": {"name": "r²SCAN+U without spin–orbit coupling or phonons, as the bare bands' conductivity masses, averaged over each edge's carriers at 300 K", "program": "The DFT code and BoltzTraP2 26.3.1"}, "notes": ["A carrier's mass is the harmonic mean over directions.", "The distance to the next band is the least at one k-point, among the states within 0.1 eV of the edge.", "The moments are held in their order, which a real crystal may have lost at 300 K. Another order, even of nearly the same energy, can halve or double a heavy mass.", "Values are capped at 50 mₑ. A heavier mass is only rough, and the interpolation's noise can make it far too light.", "These masses can depend strongly on the U, and with the same U two codes differed by a quarter in one of our tests. Real carriers in such a crystal may hop as small polarons, which are left out.", "Coordinates of k are in the reciprocal axes of the conventional cell.", "The remaining notes are on the crystal's structure and ground state.", "In our tests on oxides, the gap in r²SCAN with a U missed measured ones by 0.5 eV on average, and was about as often too wide as too narrow.", "r²SCAN+U can choose the wrong magnetic order, or give one to a crystal that really has none."], "caution": "Some of these results are doubtful; see the notes after them.", "structure": {"cell": {"a": 9.825, "b": 9.044, "c": 5.387, "beta": 104.83}, "sites": [["Mg", "4e", 0.2417, 0.0117, 0.4477], ["Fe", "4e", 0.2469, 0.6565, 0.4548], ["Ge", "4e", 0.0567, 0.1624, 0.8282], ["Ge", "4e", 0.456, 0.1565, 0.2569], ["O", "4e", 0.1104, 0.1769, 0.175], ["O", "4e", 0.1271, 0.6624, 0.7505], ["O", "4e", 0.1401, 0.0179, 0.7249], ["O", "4e", 0.362, 0.6535, 0.1698], ["O", "4e", 0.3681, 0.509, 0.6979], ["O", "4e", 0.3862, 0.2071, 0.5224]], "relaxed_in": "r²SCAN+U (U = 2.5 eV on Fe)", "starting_structure": "a calculated one from the Materials Project"}, "values": {"electron_mass_mₑ": 0.39, "electron_masses_by_direction_mₑ": {"along c": 0.36, "normal to the bc plane": 0.4, "along b": 0.41}, "electron_density_of_states_mass_mₑ": 0.38, "effective_density_of_conduction_states_at_300_K_per_cm3": 6e+18, "conduction_bottom_at": "Γ", "distance_to_the_next_conduction_band_of_its_spin_eV": 1.47, "hole_mass_mₑ": 47, "hole_masses_by_direction_mₑ": {"along c": 16, "along b": "over 50", "normal to the bc plane": "over 50"}, "hole_density_of_states_mass_mₑ": 17, "effective_density_of_valence_states_at_300_K_per_cm3": 1.7e+21, "valence_top_at": "zone-boundary point k = (0.5, 0.5, 0)", "distance_to_the_next_valence_band_of_its_spin_eV": 0.0}, "ground_state": {"method": "r²SCAN+U", "program": "dft", "energy_above_hull_meV_per_atom": 18, "magnetic_order": "antiferromagnetic"}, "notes_on_the_results": {"notes": ["The valence band comes within 0.02 eV of its top at Γ too.", "Holes, whose edge lies at the zone-boundary point k = (0.5, 0.5, 0): 16.2 mₑ along c, 1300 along b and 1400 normal to the bc plane, with a harmonic mean of 47.3. Their band comes within 0.02 eV of that edge at Γ, where the gap counts as direct. Their density-of-states mass, with all bands and valleys, is 16.6 mₑ. At the edge's own wavevector, the next band of its spin lies 0.13 eV lower. Among the states within 0.1 eV of the edge, that vertical distance falls to zero.", "The remaining notes are on the crystal's structure and ground state.", "Another structure of this formula, one from the Materials Project in space group C2/c, lies 9 meV per atom below the crystal."], "on_the_method": {"known_error": "We have no test on magnets or on bands as narrow as its holes', whose masses depend strongly on the functional and the U, and whose real carriers often hop as small polarons."}}, "run_times": {"this_property": ["r²SCAN+U single point with band energies, 6 runs (40 atoms, 84 k-points, spin-polarised): from 73 s (bands at 44 k-points) to 10 min (bands at 320 k-points) on 16 vCPUs, summing to 25 min.", "BoltzTraP2, band interpolation and Boltzmann transport (40 atoms, 6 bands, 264 irreducible k-points): 14 s on 4 vCPUs (AMD EPYC).", "Together these used 6.7 vCPU-hours."]}}